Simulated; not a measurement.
{"formula": "Ba4SrH10", "space_group": "R-3m", "property": "effective masses", "method": {"name": "r²SCAN without spin–orbit coupling or phonons, as the bare bands' conductivity masses, averaged over each edge's carriers at 300 K", "program": "The DFT code and BoltzTraP2 26.3.1", "known_error": "In our tests against HSE06 with spin–orbit coupling, r²SCAN's mean masses were 8% off for the electrons of 12 semiconductors and 13% off for the holes of nine, which were mostly too light."}, "notes": ["A carrier's mass is the harmonic mean over directions.", "The distance to the next band is the least at one k-point, among the states within 0.1 eV of the edge.", "Coordinates of k are in the reciprocal axes of the conventional cell.", "The remaining notes are on the crystal's structure and ground state.", "The gap in r²SCAN is typically 20 to 30% too narrow, by our tests."], "structure": {"cell": {"a": 4.416, "c": 54.015}, "sites": [["Ba", "6c", 0, 0, 0.2008], ["Ba", "6c", 0, 0, 0.3976], ["Sr", "3a", 0, 0, 0], ["H", "6c", 0, 0, 0.0467], ["H", "6c", 0, 0, 0.15], ["H", "6c", 0, 0, 0.2517], ["H", "6c", 0, 0, 0.3473], ["H", "6c", 0, 0, 0.4485]], "relaxed_in": "r²SCAN", "starting_structure": "a calculated one from the Alexandria database"}, "values": {"electron_mass_mₑ": 0.57, "electron_masses_by_direction_mₑ": {"in the ab plane": 0.54, "along c": 0.64}, "electron_density_of_states_mass_mₑ": 1.2, "effective_density_of_conduction_states_at_300_K_per_cm3": 3.4e+19, "conduction_bottom_at": "zone-boundary point k = (0, 0.5, 1)", "distance_to_the_next_conduction_band_eV": 0.27, "hole_mass_mₑ": 0.57, "hole_masses_by_direction_mₑ": {"in the ab plane": 0.51, "along c": 0.73}, "hole_density_of_states_mass_mₑ": 0.53, "effective_density_of_valence_states_at_300_K_per_cm3": 9.7e+18, "valence_top_at": "Γ", "distance_to_the_next_valence_band_eV": 0.38}, "ground_state": {"method": "r²SCAN", "program": "dft", "energy_above_hull_meV_per_atom": 46, "magnetic_order": "none"}, "run_times": {"this_property": ["r²SCAN single point with band energies (15 atoms, 25 k-points, bands at 28 k-points): 5 s on 4 vCPUs (AMD EPYC).", "r²SCAN single point with band energies, 5 runs (15 atoms, 25 k-points): from 6 s (bands at 81 k-points) to 16 s (bands at 320 k-points) on 16 vCPUs (Intel Xeon), summing to 48 s.", "BoltzTraP2, band interpolation and Boltzmann transport (15 atoms, 4 bands, 417 irreducible k-points): 8 s on 4 vCPUs (AMD EPYC).", "Together these used 14 vCPU-minutes."]}}